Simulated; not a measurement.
{"formula": "UO3", "space_group": "Pm-3m", "property": "lattice thermal conductivity", "of": {"temperature_K": 300}, "method": {"name": "harmonic phonons by finite displacements in r²SCAN", "program": "Our DFT code for the forces and phonopy 4.13 for the interpolation, with our own scripts for the force constants and sums", "known_error": "In our tests of r²SCAN, 11 of 136 crystals with a measured structure had an imaginary mode, and in 7 crystals whose lowest mode was at 20i to 73i cm⁻¹, VASP's lay within 9 cm⁻¹ of it."}, "notes": ["The vibrations are calculated without spin–orbit coupling, which can shift them with such heavy atoms.", "The remaining notes are on the crystal's structure and ground state.", "A real form can lie above another if it is made at high pressure or temperature. DFT can also misrank two forms, as r²SCAN puts rutile above anatase, and hcp Co above bcc.", "Where empty 5f levels set the gap, that in r²SCAN can be far narrower than a hybrid functional's, and we haven't tested it against measurement.", "With spin–orbit coupling a gap in r²SCAN is usually too narrow, so it needn't be nearer the real one than the gap without."], "caution": "The crystal's structure or ground state is in some doubt; see the notes after the results.", "structure": {"cell": {"a": 4.14}, "sites": [["U", "1a", 0, 0, 0], ["O", "3d", 0.5, 0, 0]], "relaxed_in": "r²SCAN", "starting_structure": "a measured one from the Crystallography Open Database"}, "values": {"conductivity_W_per_m_K": null}, "ground_state": {"method": "r²SCAN", "program": "our DFT code", "energy_above_hull_meV_per_atom": 19, "magnetic_order": "none"}, "notes_on_the_results": {"notes": ["No conductivity was calculated, since the Boltzmann equation needs every phonon to be real.", "There are imaginary modes at 5 of the 14 wavevectors that were calculated. The lowest calculated mode is 298i cm⁻¹ at R. It has 100% of its kinetic energy on O. O moves furthest. So the crystal would distort at 0 K.", "The remaining notes are on the crystal's structure and ground state.", "The crystal lies 19 meV per atom above another structure of this formula, one from our own calculations in space group I4/mmm."]}, "run_times": {"this_property": ["Our DFT code, r²SCAN single point, 8 runs: from 6 s (4 atoms, 8×8×8 k-mesh) to 32 s (8 atoms, 256 k-points) on 4 vCPUs (AMD EPYC), summing to 2.9 min.", "Our DFT code, r²SCAN single point, 25 runs: from 15 s (16 atoms, 128 k-points) to 54 s (32 atoms, 64 k-points) on 16 vCPUs, summing to 12 min.", "Our DFT code, r²SCAN DFPT permittivity and Born charges with their ground state (4 atoms, 256 k-points, 256-point k-mesh for the field's response in a reduced basis, 800-point k-mesh for the sum of the electric susceptibility): 34 s on 4 vCPUs (AMD EPYC).", "phonopy, phonon spectrum and thermal properties from given force constants (4 atoms): 2 s on 4 vCPUs (Intel Xeon).", "phonopy, phonon density of states from given force constants (4 atoms): 4 s on 4 vCPUs (Intel Xeon).", "Together these used 3.3 vCPU-hours."]}}